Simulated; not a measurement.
{"formula": "TaO(PO4)", "space_group": "P4/n", "property": "refractive index and optical absorption", "method": {"name": "r²SCAN by independent particles, moved to HSE06's gap, without excitons, local fields, phonons or spin–orbit coupling", "program": "dft", "known_error": "In our tests on 54 crystals with direct gaps over 1.2 eV, it missed the refractive index measured below the gap by 3% on average, while Abbe numbers were about a quarter too high, and absorption near the edge was often only half the measured."}, "notes": ["The onsets share the error of HSE06's gap. In our tests on 35 oxides of early transition metals to which it gave over 4 eV, HSE06's gap was always wider than the measured one, mostly an edge of absorption, by 1.0 eV on average.", "Coordinates of k are in the reciprocal axes of the conventional cell.", "The remaining notes are on the crystal's structure and ground state.", "In a wide-gap oxide of Ti, V, Nb, Ta, Mo or W, the gap in r²SCAN is typically 0 to 15% below the measured edge of absorption, by our tests."], "caution": "The crystal's structure or ground state is in some doubt; see the notes after the results.", "structure": {"origin_choice": 2, "cell": {"a": 6.447, "c": 3.998}, "sites": [["Ta", "2c", 0.25, 0.25, 0.2677], ["P", "2a", 0.25, 0.75, 0], ["O", "2c", 0.25, 0.25, 0.7206], ["O", "8g", 0.0557, 0.738, 0.7821]], "relaxed_in": "r²SCAN", "starting_structure": "a calculated one from the Materials Project"}, "values": {"refractive_index_at_long_wavelengths": 1.88, "electronic_permittivity": 3.54, "refractive_index_at_589_nm": 1.91, "refractive_index_at_589_nm_by_polarisation": {"across c": 1.87, "along c": 1.99}, "birefringence_at_long_wavelengths": 0.108, "birefringence_at_589_nm": 0.117, "abbe_number": 39, "onset_of_direct_absorption_at_1_per_μm_eV": 6.01, "onset_above_band_gap_eV": 0.45, "onset_of_direct_absorption_at_10_per_μm_eV": 6.12, "direct_absorption_at_589_nm_per_μm": 0, "efficiency_of_an_ideal_solar_cell_0.5_μm_thick_by_direct_absorption_percent": 0.0}, "ground_state": {"method": "r²SCAN", "program": "dft", "energy_above_hull_meV_per_atom": 20, "magnetic_order": "none"}, "notes_on_the_results": {"notes": ["Every transition is moved up by 1.20 eV, which makes the least direct gap 5.98 eV, as in HSE06. The band gap in HSE06 is 5.55 eV, and without phonons nothing is absorbed between the two.", "The transition across r²SCAN's least direct gap, at a point near k = (0.29, 0.02, 0.5), is weak: its Kane energy 2|p|²/m is 0.05 eV, as a mean over polarisations (0.01 across c and 0.15 along c). That is summed over the 2 transitions within about 0.03 eV of the lowest. The first transition at that point whose mean Kane energy is 1 eV or more lies 1.76 eV higher.", "The polarisations' onsets lie close together: their spread, from where one reaches 1 per μm to where all do, is 0.03 eV.", "Up to 13 eV, the mean ε₂, smoothed, has peaks of 8.2 at 6.9 eV and 2.7 at 10.2 eV.", "Spin–orbit coupling, which is left out, narrows the band gap by 0.08 eV, but hardly changes the least direct one.", "The remaining notes are on the crystal's structure and ground state.", "The crystal lies 20 meV per atom above another structure of this formula, one from the Materials Project in space group Pnma."]}, "run_times": {"this_property": ["HSE06 single point with band energies (14 atoms, 45 k-points, bands at 4 k-points): 20 s on 16 vCPUs (AMD EPYC).", "r²SCAN single point with independent-particle optics, 2 runs (14 atoms, 90 k-points): 5 s (1 k-point for the optics, 36 empty bands) and 1.8 min (49 empty bands) on 4 vCPUs (AMD EPYC).", "Together these used 13 vCPU-minutes."]}}